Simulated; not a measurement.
{"formula": "Ag8Zn4In", "space_group": "C2/m", "property": "orbital make-up of the electronic states", "method": {"name": "r²SCAN, with Löwdin's projections of the states", "program": "our DFT code", "known_error": "In our tests on 61 crystals, our DFT code and VASP agreed within 0.05 eV on a centre and 1 point on a share nine times in ten, but another choice of orbitals often changes a share by 10 to 60% of itself, and typically moves a centre by 0.1 eV, or by 0.3 for an early metal's d and 0.7 for a metal's p."}, "notes": ["Our DFT code projects the states on free atoms' orbitals, made orthogonal by Löwdin's method, and our own script averages over energy, so counts and shares are approximate.", "A shell's centre is the mean energy of the middle 80% of its filled states, over all its element's atoms, and its marks are the means around their 10% and 90% points. Its count includes its share of the bonds, so a formally empty shell has one too.", "In our tests against measurement (in arXiv:1505.05245 and arXiv:2007.11150), r²SCAN put the d states of Zn and Cd 1.6 to 3.2 eV too high.", "Energies are from the Fermi level, and states are counted down to −12 eV, or −17 for Zn 3d, In 5s and In 5p. A shell may have gaps between its marks, so its centre is a mean and needn't be a level. Weight in a distant band can pull a mark far out, and the centre too.", "Densities of states are of both spins, and are converged to about 5%, except beside narrow peaks and in dips. Those at the Fermi level are averaged over about 0.1 eV, so beside a steep edge they take in its tail.", "These states are calculated without spin–orbit coupling, which would split In 5p."], "caution": "Some of these results are doubtful; see the notes after them.", "values": {"filled_shells": {"Ag 4d": {"electrons_per_atom": 9.9, "centre_eV": -5.17, "lower_mark_eV": -6.5, "upper_mark_eV": -4.0}, "Zn 3d": {"electrons_per_atom": 10.0, "centre_eV": -7.76, "lower_mark_eV": -8.0, "upper_mark_eV": -7.0}, "In 5s": {"electrons_per_atom": 1.5, "centre_eV": -6.08, "lower_mark_eV": -8.9, "upper_mark_eV": -1.6}, "In 5p": {"electrons_per_atom": 3.1, "centre_eV": -3.31, "lower_mark_eV": -7.1, "upper_mark_eV": -0.5}}, "states_at_the_fermi_level_per_eV_per_atom": 0.24, "mean_states_per_eV_per_atom_in_ranges_from_the_fermi_level": {"−1.5 to 0 eV": 0.27, "−0.3 to 0 eV": 0.26, "0 to 0.3 eV": 0.22, "0 to 1.5 eV": 0.24}, "shares_at_the_fermi_level_percent": {"In 5p": 18, "Ag 4d": 9, "In 5s": 2, "Zn 3d": 1, "the rest": 70}, "states_at_the_fermi_level_per_eV_per_atom_of_its_element": {"Ag 4d": 0.037, "Zn 3d": 0.005, "In 5s": 0.069, "In 5p": 0.55}}, "structure": {"cell": {"a": 9.156, "b": 4.218, "c": 11.334, "beta": 98.8}, "sites": [["Ag", "4i", 0.0725, 0, 0.7609], ["Ag", "4i", 0.2437, 0, 0.3202], ["Ag", "4i", 0.3149, 0, 0.0791], ["Ag", "4i", 0.4408, 0, 0.6075], ["Zn", "4i", 0.1431, 0, 0.5376], ["Zn", "4i", 0.3741, 0, 0.8315], ["In", "2a", 0, 0, 0]], "relaxed_in": "r²SCAN", "starting_structure": "a calculated one from the Alexandria database"}, "ground_state": {"method": "r²SCAN", "program": "our DFT code", "energy_above_hull_meV_per_atom": 30, "magnetic_order": "none"}, "notes_on_the_results": {"notes": ["Within 1.5 eV of the Fermi level the density of states, per eV and atom and averaged over about 0.1 eV, is highest (0.29) at −0.40 eV. Within 1.5 eV of the Fermi level it is lowest (0.22) at +1.00 eV.", "The rest of the states lies in shells that aren't named, such as most elements' outer s, or in no orbital, as between the atoms. At the Fermi level it is so large that the named shells are a poor description. Most metals' empty p shells aren't projected on, so their neighbours' counts and shares take in part of that weight."]}, "run_times": {"this_property": ["Our DFT code, r²SCAN single point with density of states (13 atoms, 324 k-points, 1,734-point k-mesh for the density of states): 65 s on 16 vCPUs (AMD EPYC)."]}}